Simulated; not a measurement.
{"formula": "Ho2O3", "space_group": "Ia-3", "property": "surface energy and band edges", "of": {"face": "(3 2 1)", "terminations": ["O (out of 3 O), with HoO (out of HoO4) at 0.47 Å, O (out of HoO2) at 1.01 Å, half a plane of Ho at 1.25 Å, HoO (out of HoO2) at 1.48 Å and Ho2O at 1.75 Å beneath it as cut", "O (out of HoO2), with half a plane of Ho at 0.24 Å, HoO (out of HoO2) at 0.47 Å, Ho2O at 0.74 Å, Ho at 0.85 Å, 3 O (out of HoO4) at 1.02 Å, HoO2 at 1.31 Å, 2 O (out of 3 O) at 1.50 Å and 2 Ho at 1.64 Å beneath it as cut"]}, "method": {"name": "r²SCAN on a slab", "program": "our DFT code"}, "notes": ["The cut isn't flat, but goes round some atoms.", "The cut breaks 16.4 Ho–O (2.23 to 2.32 Å) bonds per nm², for the two new faces together.", "The slab's two sides differ, so its energy and stress are their means, and any pair of numbers is in the order of the terminations.", "The slab is bare and stoichiometric. A learned potential (PET-OMat) chose its cut.", "The remaining notes are on the crystal's structure and ground state.", "Ho is calculated as trivalent, with its 4f electrons held in the core, so their moment and levels are left out. Its PAW file is pslibrary's, regenerated with an added f projector that was set by agreement with VASP.", "The gap in r²SCAN is usually too narrow, but the 4f levels that are left out, above all Pr's and Tb's, can really lie inside a wide gap, and make the real one narrower still."], "caution": "Some of these results are doubtful; see the notes after them.", "values": {"mean_surface_energy_J_per_m2": null, "ionisation_energy_eV": null, "electron_affinity_eV": null}, "structure": {"cell": {"a": 10.526}, "sites": [["Ho", "8a", 0, 0, 0], ["Ho", "24d", 0.2827, 0, 0.25], ["O", "48e", 0.0984, 0.1411, 0.6297]], "relaxed_in": "r²SCAN", "starting_structure": "a measured one from the Crystallography Open Database", "slab": {"atoms": 240, "thickness_A": 16.9, "surface_cell": {"a": 9.12, "b": 22.94, "gamma": 97.6}}}, "ground_state": {"method": "r²SCAN", "program": "our DFT code", "energy_above_hull_meV_per_atom": 0, "magnetic_order_without_4f_moments": "none"}, "notes_on_the_results": {"notes": ["As cut, the slab has an electric field inside, from a polar cut or from charge that passes between its sides, and it wasn't relaxed. Another termination of this face needn't have one. Such a field tilts a slab's levels, and makes its energy depend on its thickness. So its figures are unreliable, and none is given as a value.", "The remaining notes are on the crystal's structure and ground state.", "Learned potentials relaxed some other structures of this formula and put them higher, and DFT didn't calculate them, so one may still be lower."], "on_the_method": {"known_error": "None applies, since it gives no value."}}, "run_times": {"this_property": ["The learned potential PET-OMat, first guess at the structure, which DFT may not use (40 atoms): 12 s on 4 vCPUs (AMD EPYC).", "The learned potential PET-OMat, screening and relaxations of candidate slabs, 7 runs: from 8 s (at most 128 atoms) to 4.5 min (at most 200 atoms, 1 face) on 16 vCPUs, summing to 16 min.", "Our DFT code, r²SCAN relaxation in a fixed cell, 6 runs (cell with vacuum): from 43 s (120 atoms, 4 k-points, 5 steps) to 6.4 min (320 atoms, 2 k-points, 4 steps) on 16 vCPUs, summing to 14 min.", "Our DFT code, r²SCAN single point, 14 runs: from 12 s (40 atoms, 22 k-points) to 5.5 min (40 atoms, 432 k-points) on 16 vCPUs, summing to 25 min.", "Our DFT code, r²SCAN single point, 2 runs (40 atoms): 46 s (32 k-points) and 2.1 min (36 k-points) on 4 vCPUs (Intel Xeon).", "Our DFT code, r²SCAN single point (240 atoms, 18 k-points, cell with vacuum): 29 min on 32 vCPUs (Intel Xeon).", "Our DFT code, r²SCAN single point with band energies, 3 runs (cell with vacuum): from 3.6 min (120 atoms, 9 k-points, bands at 14 k-points) to 6.1 min (320 atoms, 2 k-points, bands at 9 k-points) on 16 vCPUs, summing to 14 min.", "Our DFT code, r²SCAN single point with band energies, 2 runs (40 atoms, bands at 1 k-point): 16 s (2×2×2 k-mesh) and 22 s (3×3×3 k-mesh) on 4 vCPUs (Intel Xeon).", "Our DFT code, HSE06 single point with band energies (40 atoms, 2×2×2 k-mesh, bands at 1 k-point): 79 s on 16 vCPUs (AMD EPYC).", "Our DFT code, HSE06 single point, 2 runs (cell with vacuum): 37 min (160 atoms, 1 k-point) and 72 min (80 atoms, 4 k-points) on 32 vCPUs (Intel Xeon).", "Our DFT code, HSE06 single point, out of memory (200 atoms, 2 k-points, cell with vacuum): 56 s on 16 vCPUs (AMD EPYC).", "Together these used 93 vCPU-hours.", "These runs were for 4 cuts of its faces together."]}}